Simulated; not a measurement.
{"formula": "Mn3SiO4F2", "space_group": "Pnma", "property": "magnetic ground state among collinear orders", "method": {"name": "r²SCAN+U (U = 1.7 eV on Mn)", "program": "dft", "known_error": "On oxides and halides with a U in our tests, it told rightly whether a magnet has a net moment or is an antiferromagnet in 158 of 184, missed measured ordered moments by 0.3 μB on average, and gave an order to 10 of 11 that really have none. Its competing phases and elements may have used one too. Put on one zero, their energies agreed within 0.13 meV per atom in nine of ten, but about one magnetic run in fifty ended in another state."}, "notes": ["The moments are spins alone, and a site's is that within a sphere whose radius is about 0.4 of its atom's shortest bond.", "A label such as Mn1 counts that element's sites, in the structure's order.", "In our tests on oxides of divalent Mn or Ni, the gap in r²SCAN with a U was mostly too narrow, by up to 1.8 eV."], "caution": "Some of these results are doubtful; see the notes after them.", "structure": {"cell": {"a": 10.789, "b": 9.195, "c": 4.87}, "sites": [["Mn", "4c", 0.088, 0.25, 0.0062], ["Mn", "8d", 0.1375, 0.5695, 0.486], ["Si", "4c", 0.2787, 0.25, 0.4218], ["O", "4c", 0.2767, 0.25, 0.754], ["O", "4c", 0.4178, 0.25, 0.2849], ["O", "8d", 0.2091, 0.1096, 0.2794], ["F", "8d", 0.0323, 0.0831, 0.7326]], "relaxed_in": "r²SCAN+U (U = 1.7 eV on Mn)", "starting_structure": "a calculated one from the Materials Project"}, "values": {"magnetic_order": "antiferromagnetic", "kind_of_order_is_decided_in_this_method": true, "net_moment_μB_per_formula_unit": 0.0, "site_moments_μB": {"Mn1": [4.22, -4.22], "Mn2": [4.19, -4.19], "O1": [0.06, -0.06]}, "list_of_orders": [{"order": "the ground state's order (spins opposed in none of the Mn2–Mn2 pairs at 3.24 Å, none at 3.32 Å, none of the Mn1–Mn2 pairs at 3.40 Å, all of the Mn2–Mn2 pairs at 3.68 Å and all of the Mn1–Mn2 pairs at 3.92 Å)", "energy_meV_per_magnetic_atom": -22}, {"order": "spins opposed in none of the Mn2–Mn2 pairs at 3.24 Å, none at 3.32 Å, all of the Mn1–Mn2 pairs at 3.40 Å, none of the Mn2–Mn2 pairs at 3.68 Å and all of the Mn1–Mn2 pairs at 3.92 Å", "energy_meV_per_magnetic_atom": -17.7}, {"order": "spins opposed in none of the Mn2–Mn2 pairs at 3.24 Å, half at 3.32 Å, 1/4 of the Mn1–Mn2 pairs at 3.40 Å, half of the Mn2–Mn2 pairs at 3.68 Å and 3/4 of the Mn1–Mn2 pairs at 3.92 Å", "energy_meV_per_magnetic_atom": -16.3}, {"order": "spins opposed in all of the Mn2–Mn2 pairs at 3.24 Å, all at 3.32 Å, half of the Mn1–Mn2 pairs at 3.40 Å, all of the Mn2–Mn2 pairs at 3.68 Å and half of the Mn1–Mn2 pairs at 3.92 Å", "energy_meV_per_magnetic_atom": -15.0}, {"order": "parallel spins", "energy_meV_per_magnetic_atom": 0}]}, "ground_state": {"method": "r²SCAN+U", "program": "dft", "energy_above_hull_meV_per_atom": 0}, "notes_on_the_results": {"notes": ["By their coarse meshes of k-points, the list's energies can be several meV off.", "Spins are parallel out to 3.40 Å, and opposed in all of the Mn2–Mn2 pairs at 3.67 Å and in all of the Mn1–Mn2 pairs at 3.79 Å. The spins form alternating (001) layers, 2.4 Å apart.", "This is the lowest state found from 56 collinear starts. The list's distances and energies, per Mn, are from rougher runs with fewer k-points, on the structure relaxed from parallel spins. With the two compared states relaxed and with the full k-points, this state lies 23 meV per Mn below parallel spins. The list leaves out further states, from −15.7 up."]}}